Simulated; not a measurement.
{"formula": "Sr2PdCuAs4", "space_group": "Amm2", "property": "orbital make-up of the electronic states", "method": {"name": "r²SCAN, with Löwdin's projections of the states", "program": "our DFT code", "known_error": "In our tests on 61 crystals, our DFT code and VASP agreed within 0.05 eV on a centre and 1 point on a share nine times in ten, but another choice of orbitals often changes a share by 10 to 60% of itself, and typically moves a centre by 0.1 eV, or by 0.3 for an early metal's d and 0.7 for a metal's p."}, "notes": ["Our DFT code projects the states on free atoms' orbitals, made orthogonal by Löwdin's method, and our own script averages over energy, so counts and shares are approximate.", "A shell's centre is the mean energy of the middle 80% of its filled states, over all its element's atoms, and its marks are the means around their 10% and 90% points. Its count includes its share of the bonds, so a formally empty shell has one too.", "Energies are from the Fermi level, and states are counted down to −12 eV, or −17 for As 4s and As 4p. A shell may have gaps between its marks, so its centre is a mean and needn't be a level. Weight in a distant band can pull a mark far out, and the centre too.", "Densities of states are of both spins, and are converged to about 5%, except beside narrow peaks and in dips. Those at the Fermi level are averaged over about 0.1 eV, so beside a steep edge they take in its tail.", "The rest of the states lies in shells that aren't named, such as most elements' outer s, or in no orbital, as between the atoms. Most metals' empty p shells aren't projected on, so their neighbours' counts and shares take in part of that weight.", "The empty d shell of Sr is projected on for the shares, and not for the counts.", "The d shell of Sr is wide enough to take in part of the neighbours' states, so its weight at the Fermi level can be too high."], "values": {"filled_shells": {"Pd 4d": {"electrons_per_atom": 9.3, "centre_eV": -3.65, "lower_mark_eV": -5.2, "upper_mark_eV": -1.8}, "Cu 3d": {"electrons_per_atom": 9.7, "centre_eV": -3.31, "lower_mark_eV": -4.3, "upper_mark_eV": -2.1}, "As 4s": {"electrons_per_atom": 1.8, "centre_eV": -11.05, "lower_mark_eV": -12.8, "upper_mark_eV": -5.0}, "As 4p": {"electrons_per_atom": 3.9, "centre_eV": -3.27, "lower_mark_eV": -6.1, "upper_mark_eV": -0.8}}, "states_at_the_fermi_level_per_eV_per_atom": 0.41, "mean_states_per_eV_per_atom_in_ranges_from_the_fermi_level": {"−1.5 to 0 eV": 0.43, "−0.3 to 0 eV": 0.37, "0 to 0.3 eV": 0.35, "0 to 1.5 eV": 0.28}, "shares_at_the_fermi_level_percent": {"As 4p": 62, "Sr 4d": 11, "Pd 4d": 11, "Cu 3d": 7, "As 4s": 5, "the rest": 5}, "states_at_the_fermi_level_per_eV_per_atom_of_its_element": {"Sr 4d": 0.18, "Pd 4d": 0.36, "Cu 3d": 0.22, "As 4s": 0.039, "As 4p": 0.51}}, "structure": {"cell": {"a": 4.606, "b": 4.471, "c": 16.806}, "sites": [["Sr", "2a", 0, 0, 0], ["Sr", "2b", 0.5, 0, 0.2117], ["Pd", "2a", 0, 0, 0.7912], ["Cu", "2b", 0.5, 0, 0.4252], ["As", "2a", 0, 0, 0.361], ["As", "2a", 0, 0, 0.6393], ["As", "2b", 0.5, 0, 0.5704], ["As", "2b", 0.5, 0, 0.8572]], "relaxed_in": "r²SCAN", "starting_structure": "a calculated one from the Open Quantum Materials Database"}, "ground_state": {"method": "r²SCAN", "program": "our DFT code", "energy_above_hull_meV_per_atom": 23, "magnetic_order": "none"}, "notes_on_the_results": {"notes": ["Within 1.5 eV of the Fermi level the density of states, per eV and atom and averaged over about 0.1 eV, is highest (0.59) at the lower end of that range. Within 1.5 eV of the Fermi level it is lowest (0.23) at +0.95 eV."]}, "run_times": {"this_property": ["Our DFT code, r²SCAN single point with density of states, 2 runs (8 atoms, 8×8×8 k-mesh, 3,150-point k-mesh for the density of states): 66 to 67 s each on 16 vCPUs (AMD EPYC).", "Of these, the runs added for the analysis of the shells (methods run: r²SCAN) used 18 vCPU-minutes.", "Of these, the runs added for the analysis of the Fermi level (methods run: r²SCAN) used 18 vCPU-minutes.", "A calculation may also rest on runs that weren't added for it."]}}